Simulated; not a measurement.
{"formula": "La6WO12", "space_group": "R-3", "property": "point defect", "of": {"defect": "W vacancy"}, "method": {"name": "r²SCAN supercell at one k-point, searched from several starting structures in PBEsol, relaxed in VASP, given its energies by single points in our DFT code, corrected for its size, and set against HSE06's band edges", "program": "VASP 6.6.1 for the supercells' structures, with our DFT code for their energies, our DFT code for the band edges and the permittivity, and pydefect 0.10.1 for the correction", "known_error": "This sort of defect wasn't checked systematically, but donors' levels deeper than 0.1 eV were 0.4 eV from measured ones on average, and anion vacancies' 0.6 eV; formation energies were 0.5 eV off for Schottky and Frenkel pairs, nearly all in halides, and a like calculation of neutral oxygen vacancies was 0.8 eV off. All those tests but the oxygen vacancies' had VASP's energies for the supercells, and not our DFT code's. The cells weren't relaxed again in our DFT code, which would usually change the energies only slightly."}, "notes": ["Charges from +4 to −6 were calculated, in a supercell of 57 atoms whose images lie 9.9 Å apart. There, at one mean-value k-point, away from Γ, VASP relaxed 84 defect structures with PBEsol, and then, with r²SCAN, the best at each charge that the defect held. A relaxation stops, often at its first step in the second functional, once it is predicted to gain under 4 meV more in the first or 8 meV in the second, and that gain is counted. One that runs out of steps may have up to 50 meV left. The size correction (after Kumagai and Oba) uses a static permittivity of 20 to 29 by axis.", "The remaining notes are on the crystal's structure and ground state.", "In a wide-gap oxide of Ti, V, Nb, Ta, Mo or W, the gap in r²SCAN is typically 0 to 15% below the measured edge of absorption, by our tests."], "caution": "Some of these results are doubtful; see the notes after them.", "values": {"host_band_gap_eV": 4.57, "stable_charges": null, "transition_levels": [{"charges": "+4/+3", "above_valence_band_eV": 0.11, "below_conduction_band_eV": 4.46}, {"charges": "+3/+2", "above_valence_band_eV": 1.0, "below_conduction_band_eV": 3.57}, {"charges": "+2/-1", "above_valence_band_eV": 1.54, "below_conduction_band_eV": 3.03}, {"charges": "-1/-2", "above_valence_band_eV": 1.77, "below_conduction_band_eV": 2.8}, {"charges": "-2/-3", "above_valence_band_eV": null, "below_conduction_band_eV": null}, {"charges": "-3/-4", "above_valence_band_eV": null, "below_conduction_band_eV": null}, {"charges": "-4/-6", "above_valence_band_eV": null, "below_conduction_band_eV": null}], "formation_energy_with_fermi_level_at_valence_band_top_eV": {"+4": 2.93, "+3": 3.04, "+2": 4.04, "+1": 5.8, "0": 7.14, "-1": 8.66, "-2": 10.43, "-3": null, "-4": null, "-6": null}, "formation_energy_with_fermi_level_in_mid_gap_eV": null, "growth_for_these_energies": {"favours_the_defect": "most", "chemical_potentials_from_elements_at_0_K_eV": {"W": -8.03}, "in_equilibrium_with": ["O₂ gas at 1000 K and 1 bar", "solid La₂O₃ from the Materials Project"]}, "opposite_growth": {"chemical_potentials_from_elements_at_0_K_eV": {"W": 0.0}, "in_equilibrium_with": ["elemental W"], "adds_to_formation_energy_eV": 8.03}, "unpaired_electrons": {"+4": 0, "+3": 1, "+2": 0, "-1": 1, "-2": 0, "-3": null, "-4": null, "-6": null}}, "structure": {"cell": {"a": 10.305, "c": 9.935}, "sites": [["La", "18f", 0.0477, 0.7916, 0.6487], ["W", "3a", 0, 0, 0], ["O", "18f", 0.0372, 0.8095, 0.4045], ["O", "18f", 0.04, 0.8649, 0.8937]], "relaxed_in": "r²SCAN", "starting_structure": "a calculated one from the Alexandria database"}, "ground_state": {"method": "r²SCAN", "program": "our DFT code", "energy_above_hull_meV_per_atom": 0, "magnetic_order": "none"}, "notes_on_the_results": {"notes": ["Aligned by the mean electrostatic potential, HSE06's valence-band top lies 0.66 eV below r²SCAN's, and its conduction-band bottom 0.42 eV above r²SCAN's, whose gap is 3.49 eV with the supercell's settings. These values leave out spin–orbit coupling, which narrows the ground state's gap by 0.10 eV. Unless it is said below, a deep level stays put while those edges move, so its depth changes by that edge's shift.", "The formation energies and levels are from single points in our DFT code with r²SCAN, at the same k-point, on the structures that VASP relaxed: the perfect cell's and the defect's at charges of +4, +3, +2, +1, 0, −1, −2, −3, −4, −5 and −6, and also as the trapped hole distorts it. The elements' energies are our DFT code's too, as the chemical potentials are. The structures, the spins, the orbitals that decide which states count and the relaxation that follows a capture are VASP's. So are r²SCAN's own gap and band edges above, and the energy by which the perfect crystal traps a carrier, which therefore compares only roughly with the energies here.", "The level (+2/−1) takes more than one electron at once (negative U), and there the charge +1 lies 0.23 eV higher and 0 lies 0.02 eV higher.", "At a charge of −6, its 6 nearest O (at first 1.95 Å away) move about 0.65 Å outwards. At a charge of −3, with one unpaired electron and 88% of the atoms' spin on two O, one O atom nearby moves 1.8 Å, and then has 1 O at 1.36 Å. At a charge of −2, one O atom nearby moves 1.6 Å, and then has 2 O at 1.46 to 1.50 Å. At a charge of −1, with one unpaired electron and 80% of the atoms' spin on three O, one O atom nearby moves 1.8 Å, and then has 2 O at 1.39 Å. At a charge of +2, one O atom nearby moves 1.8 Å, and then has 2 O at 1.48 Å, while one other O atom moves 1.8 Å, and 6 atoms have between them formed 4 O–O bonds of 1.48 Å.", "At a charge of −4 it or the atoms near it can rearrange, but the best such structure that was found misses being stable by 0.26 eV where it comes nearest: one O atom nearby moves 2.8 Å, into the empty site, and then has 1 O at 1.51 Å.", "At a charge of −4 or above, the vacancy's holes can bond the anions around it in many ways. So further starting structures brought those anions together, or moved one towards the empty site. The most promising new structures, if any, were also relaxed in r²SCAN, and count where it finds them clearly lower. A still lower one isn't ruled out. That near the valence-band top, and at so high a charge, (+4/+3) may not lie in the gap at all, given the error of the correction for the cell's size. At a charge of −6 the correction for the cell's size is 4.3 eV. It takes the charge as a point, and hasn't been tested here at so high a charge, so what rests on that state is less sure than usual.", "The closed shell at a charge of −4 came out unstable beside a stable open one, from whose structure it wasn't started. So a lower form or spin of it may have been missed, and its energy and levels aren't settled. That charge may be the lowest in mid-gap, so the energy there isn't settled. With the Fermi level at the conduction-band bottom, La on W's site and a distant vacancy of La together cost 2.7 eV less by VASP, so there this vacancy may turn into such a pair.", "O₂ is taken as no richer than at 1000 K and 1 bar, and all else is at 0 K. With the Fermi level near enough to the conduction-band bottom its energy is below zero, so it would form until it had pushed the Fermi level back.", "The size correction reaches 4.3 eV, so the energy at a charge of −4 and −6 is less sure. The level (+4/+3) lies inside r²SCAN's own valence band, and would leave the gap if it moved with that edge to HSE06's. By this method, the last hole at a charge of +4 is bound hardly more deeply, if at all, than one that traps itself in the perfect crystal, which gains 0.69 eV with its self-interaction avoided. So it may belong or pass to the host, and that charge may not be stable. The charge −2 is stable by only 0.06 eV, which is within this method's error, so it may not be stable at all. Its structure at a charge of +4 and +3 isn't described here, and may differ by bonds that are broken or made. Only the nearest neighbours are listed, so longer bonds may be left out. In such a compound of W, HSE06's gap may be too wide as well as too narrow, and the levels' depths err with it. The edges' error also passes into the formation energies of charged states, and of those with a shallow or localised carrier.", "Separate calculations, on this crystal or similar ones, suggest that, at a charge of −3, −4, −5 or −6, the vacancy may have a lower structure than this search found. So the values that this is estimated to change most aren't given, and others may be off by some tenths of an eV. The other values and notes are for the structures that were found, which may persist behind a barrier that wasn't calculated."]}, "run_times": {"this_property": ["Our DFT code, r²SCAN single point, 14 runs: from 10 s (19 atoms, 54 k-points) to 81 s (56 atoms, 1 k-point, spin-polarised, charged cell) on 4 vCPUs, summing to 12 min.", "Our DFT code, HSE06 single point with band energies (19 atoms, 3×3×3 k-mesh, bands at 3 k-points): 98 s on 16 vCPUs (AMD EPYC).", "Our DFT code, r²SCAN single point with band energies, 2 runs (19 atoms, 81 k-points): 17 s (bands at 4 k-points) and 24 s (bands at 13 k-points) on 4 vCPUs.", "Our DFT code, r²SCAN DFPT Γ-point phonons, permittivity and Born charges with their ground state (19 atoms, 54 k-points, further k-points of its own for the field's response): 55 s on 16 vCPUs (AMD EPYC).", "pydefect, finite-size charge corrections, 102 runs: 2 to 4 s each on 4 vCPUs, summing to 4.3 min.", "Its runs, timed or not, include those on the perfect crystal, and any on an element, but not those behind its hull of competing phases."]}}